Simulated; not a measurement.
{"formula": "Y6Ni2N", "space_group": "P2_1/c", "property": "magnetic ground state among collinear orders", "method": {"name": "r²SCAN", "program": "dft", "known_error": "On metals of V to Ni other than oxides and halides in our tests, it told rightly whether a magnet has a net moment or is an antiferromagnet in 82 of 96, made strong magnets' net moments 14% too large on average, and gave moments to 13 of 22 that have no magnetic order. Its competing phases and elements may have used any of our builds. Put on one zero, their energies agreed within 0.13 meV per atom in nine of ten, but about one magnetic run in fifty ended in another state."}, "structure": {"cell": {"a": 6.377, "b": 6.8, "c": 11.407, "beta": 122.84}, "sites": [["Y", "4e", 0.1145, 0.0411, 0.2388], ["Y", "4e", 0.2441, 0.6955, 0.0654], ["Y", "4e", 0.3688, 0.1811, 0.0608], ["Ni", "4e", 0.2966, 0.0888, 0.7587], ["N", "2a", 0, 0, 0]], "relaxed_in": "r²SCAN", "starting_structure": "a calculated one from the Alexandria database"}, "values": {"magnetic_order": "none", "kind_of_order_is_decided_in_this_method": true, "net_moment_μB_per_formula_unit": 0.0}, "ground_state": {"method": "r²SCAN", "program": "dft", "energy_above_hull_meV_per_atom": 28}, "notes_on_the_results": {"notes": ["No lower state came from starting with parallel or opposed spins. The first, coarse run had moments, which died in the relaxation."]}}